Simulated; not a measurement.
{"formula": "AgBi2Se3Cl", "space_group": "P2_1/m", "property": "point defect", "of": {"defect": "Bi on Ag's site"}, "method": {"name": "r²SCAN+rVV10 supercell at one k-point, searched from several starting structures in PBEsol, corrected for its size, and set against HSE06's band edges", "program": "VASP 6.6.1, with our DFT code for the band edges and the permittivity, and pydefect 0.10.1 for the correction"}, "notes": ["Charges from +4 to +2 were calculated, in a supercell of 56 atoms whose images lie 11.5 Å apart. There, at one mean-value k-point, away from Γ, VASP relaxed ten defect structures with PBEsol, and then, with r²SCAN+rVV10, the best at each charge that the defect held. A relaxation stops, often at its first step in the second functional, once it is predicted to gain under 4 meV more in the first or 8 meV in the second, and that gain is counted. One that runs out of steps may have up to 50 meV left. The size correction (after Kumagai and Oba) uses a static permittivity of 21 to 115 by axis.", "Only the nearest neighbours are listed, so longer bonds may be left out.", "The remaining notes are on the crystal's structure and ground state.", "r²SCAN+rVV10 puts Cu's and Ag's filled d levels too high, so such a compound's gap is typically 0.6 to 1.1 eV too narrow, and can close.", "With spin–orbit coupling a gap in r²SCAN+rVV10 is usually too narrow, so it needn't be nearer the real one than the gap without."], "caution": "Some of these results are doubtful; see the notes after them.", "structure": {"cell": {"a": 8.025, "b": 4.105, "c": 11.145, "beta": 104.13}, "sites": [["Ag", "2e", 0.0488, 0.25, 0.4136], ["Bi", "2e", 0.1912, 0.25, 0.9329], ["Bi", "2e", 0.5334, 0.25, 0.3425], ["Se", "2e", 0.0458, 0.25, 0.151], ["Se", "2e", 0.2024, 0.25, 0.6649], ["Se", "2e", 0.69, 0.25, 0.5884], ["Cl", "2e", 0.5948, 0.25, 0.9021]], "relaxed_in": "r²SCAN+rVV10", "starting_structure": "a measured one from the Crystallography Open Database"}, "values": {"host_band_gap_eV": 1.1, "stable_charges": [2, 1, 0], "further_charges_may_be_stable": true, "transition_levels": [{"charges": "+2/+1", "above_valence_band_eV": 1.1, "below_conduction_band_eV": 0.01, "kind": "shallow donor"}, {"charges": "+1/0", "above_valence_band_eV": 1.1, "below_conduction_band_eV": 0.0, "kind": "shallow donor"}], "formation_energy_with_fermi_level_at_valence_band_top_eV": {"+2": -1.1, "+1": 0.0, "0": 1.1}, "formation_energy_with_fermi_level_in_mid_gap_eV": 0.0, "growth_for_these_energies": {"favours_the_defect": "most", "chemical_potentials_from_elements_at_0_K_eV": {"Bi": -0.34, "Ag": 0.0}, "in_equilibrium_with": ["elemental Ag", "solid BiSeCl from the Materials Project", "solid Bi₂Se₃ from the Materials Project"]}, "opposite_growth": {"chemical_potentials_from_elements_at_0_K_eV": {"Bi": -1.08, "Ag": -0.16}, "in_equilibrium_with": ["solid BiSeCl from the Materials Project", "solid AgSe₂ (structure by analogy)", "solid Ag₂Se from the Materials Project"], "adds_to_formation_energy_eV": 0.58}}, "ground_state": {"method": "r²SCAN+rVV10", "program": "our DFT code", "energy_above_hull_meV_per_atom": 0, "magnetic_order": "none"}, "notes_on_the_results": {"notes": ["Aligned by the mean electrostatic potential, HSE06's valence-band top lies 0.28 eV below r²SCAN+rVV10's, and its conduction-band bottom 0.13 eV above r²SCAN+rVV10's, whose gap is 0.69 eV with the supercell's settings. These values leave out spin–orbit coupling, which narrows the ground state's gap by 0.23 eV. Unless it is said below, a deep level stays put while those edges move, so its depth changes by that edge's shift.", "The level (+2/+1) is shallow: no supercell had that charge, and a hydrogen-like model with a calculated band mass of 0.29 free-electron masses binds it by under 0.01 eV. The level (+1/0) is shallow: no supercell had that charge, and a hydrogen-like model with a calculated band mass of 0.29 free-electron masses binds it by under 0.01 eV.", "At a charge of +2, it has 6 Se at 2.86 to 2.95 Å and 2 Ag at 3.39 Å, where Ag had 6 Se at 2.77 to 2.94 Å and 2 Ag at 3.05 Å.", "No run was made at a charge of +1 and 0, so a deeper state there isn't ruled out. No run was made at a negative charge, since the search stops where PBEsol shows no level of the defect's own for more electrons, so such a state isn't ruled out.", "Cl₂ is taken as no richer than at 1000 K and 1 bar, and all else is at 0 K. With the Fermi level less than 0.55 eV above the valence-band top its energy is below zero, so it would form until it had pushed the Fermi level back."], "on_the_method": {"known_error": "This sort of defect wasn't checked systematically, but donors' levels deeper than 0.1 eV were 0.4 eV from measured ones on average, and anion vacancies' 0.6 eV; formation energies were 0.5 eV off for Schottky and Frenkel pairs, nearly all in halides, and a like calculation of neutral oxygen vacancies was 0.8 eV off."}}, "run_times": {"this_property": ["Our DFT code, r²SCAN single point (14 atoms, 30 k-points): 15 s on 4 vCPUs (AMD EPYC).", "Our DFT code, r²SCAN single point (14 atoms, 120 k-points): 10 s on 16 vCPUs (AMD EPYC).", "Our DFT code, r²SCAN single point with band energies, 2 runs (14 atoms, 70 k-points): 16 s (bands at 79 k-points) and 20 s (bands at 134 k-points) on 16 vCPUs (AMD EPYC).", "Our DFT code, r²SCAN single point with band energies, 3 runs (14 atoms, 70 k-points): from 20 s (bands at 5 k-points) to 22 s (bands at 10 k-points) on 4 vCPUs (AMD EPYC), summing to 63 s.", "Our DFT code, HSE06 single point with band energies (14 atoms, 48 k-points, bands at 6 k-points): 5.1 min on 16 vCPUs (AMD EPYC).", "Our DFT code, HSE06 single point (14 atoms, 48 k-points): 3.6 min on 16 vCPUs (AMD EPYC).", "Our DFT code, r²SCAN single point with band energies (14 atoms, 70 k-points, bands at 4 k-points): 19 s on 4 vCPUs (AMD EPYC).", "Our DFT code, r²SCAN DFPT Γ-point phonons, permittivity and Born charges with their ground state (14 atoms, 70 k-points, 270-point k-mesh for the density and further k-points of its own for the field's response): 5.3 min on 16 vCPUs (AMD EPYC).", "Our DFT code, r²SCAN DFPT Γ-point phonons with their ground state (14 atoms, 240 k-points): 2.6 min on 16 vCPUs (AMD EPYC).", "pydefect, finite-size charge corrections, 11 runs: 2 to 4 s each on 4 vCPUs, summing to 35 s.", "Its runs, timed or not, include those on the perfect crystal, and any on an element, but not those behind its hull of competing phases."]}}